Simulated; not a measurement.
{"material": "Mg₂Y on β-Ga₂O₃(010)", "family": "contacts to zinc oxide and gallium oxide", "design": {"semiconductor": "beta-Ga2O3", "face": "(010)", "contact": "Mg2Y"}, "name": "Mg₂Y on β-Ga₂O₃(010)", "semiconductor": "beta-Ga2O3", "semiconductor_face": "(010)", "contact": "Mg2Y", "contact_structure": "relaxed from COD 1538856", "contact_space_group": "P6_3/mmc", "spin": "none, so any magnetic order is left out", "terminating_element": null, "segregated_element": null, "method": "Periodic cells of alternating semiconductor and contact, each with two interfaces and its own orientation of the contact, which takes the strain. The learned potential PET-MAD chose each cell's endings and arrangement. The DFT code then relaxed all but the semiconductor's middle in r²SCAN (PAW, 480 eV). A barrier joins r²SCAN's Fermi level to the bulk's HSE06 band edges through the electrostatic potential in that middle. It and the interface energy are means of the cell's two interfaces. The interface energy is against the bulk semiconductor and the strained contact, whose strain energy is the learned potential's, at the chemical potentials given, which are in the middle of any range that is left free, and against the pure element for any added atoms. That with no reservoir has each cell at the potentials that favour it least, of those that the two crystals allow. A relaxation has settled once its forces are under 0.12 eV/Å and the next step promises under 0.03 eV, or once they are under 0.35 eV/Å and two steps have gained under 0.03 eV.", "check_against_measurements": {"summary": "This method failed its comparison with measurements on such contacts. Against published electron barriers of 28 contacts on ZnO and β-Ga₂O₃, it was 0.57 eV off (root mean square), and 0.28 eV too low on average. The difference between two contacts was 0.75 eV off, which is worse than the 0.25 eV of predicting none, as it makes barriers vary with the metal far more than measured ones do. Compounds and interface energies are unchecked. That comparison came before the search was made to favour stoichiometric faces, and a rerun of most of its cases was still worse than predicting none. The calculated gaps of ZnO and β-Ga₂O₃ are only 2.50 and 4.19 eV, against a measured 3.35 (as quoted in Allen's thesis, University of Canterbury, 2008) and 4.88 (as quoted by Mock et al., Physical Review B 96, 245205, 2017), so hole barriers are probably too low. So these values are this method's, and aren't known to be a real contact's.", "properties": {}}, "notes": ["every interface is clean and at 0 K; the search lets the outer 3 to 4 Å of each crystal mix, which for a reactive metal can take up most or all of the contact, as that may be only 11 Å thick", "the search is short and can miss the lowest arrangement, and the barriers have no image lowering or band bending", "the k-mesh is shifted to leave out the zone's centre, so states at a band's very edge aren't sampled; a negative barrier means that the Fermi level lies in the band, and its size is rough", "in choosing the cells, any more or less O than a stoichiometric face has was priced at whichever end of the semiconductor's range of chemical potentials favours it least"], "caution": "Some of these results are doubtful; see the notes after them.", "electron_barrier_eV": 0.3, "hole_barrier_eV": 3.89, "hse06_band_gap_eV": 4.19, "interface_energy_J_per_m2": -3.18, "interface_energy_with_no_reservoir_J_per_m2": -2.41, "values_are": "means over the cells", "cells_without_a_result": 0, "barrier_standard_error_eV": 0.44, "barrier_standard_error_is": "from the difference between a cell's two interfaces", "chemical_potentials_against_the_elements_eV": {"Ga": -2.61, "O": -1.74, "Mg": -0.09, "Y": -0.18}, "cells": [{"contact_face": "(10-11)", "contact_strains_percent": [6.6, -4.0], "area_angstrom2": 69.1, "formula": "Ga55Mg20O86Y13", "electron_barrier_eV": 0.3, "hole_barrier_eV": 3.89, "interface_energy_J_per_m2": -3.18, "rough_electron_barriers_at_the_semiconductors_upper_and_lower_faces_from_the_field_in_its_middle_eV": [-0.14, 0.74], "k_mesh": [6, 2, 1], "largest_force_eV_per_angstrom": 0.052, "relaxation_settled": true, "thickest_mixed_layer_angstrom": 5.2, "contact_atoms": 33, "contact_atoms_over_3.6_angstrom_from_the_semiconductors": 5, "structure_from_the_learned_potential": {"lattice_angstrom": [[5.808, 0.0, 0.0], [2.884, 11.902, 0.0], [-0.192, 3.486, 34.243]], "species": ["Mg", "Mg", "Y", "Ga", "Ga", "Y", "O", "Mg", "Mg", "O", "Mg", "O", "O", "Ga", "Y", "O", "O", "Y", "Y", "O", "O", "O", "O", "Ga", "Ga", "O", "O", "Ga", "Ga", "Ga", "O", "O", "O", "Ga", "O", "O", "O", "Ga", "Ga", "Ga", "Ga", "Ga", "Ga", "O", "O", "O", "O", "O", "O", "Ga", "Ga", "Ga", "Ga", "O", "O", "O", "O", "O", "O", "Ga", "Ga", "Ga", "Ga", "O", "O", "O", "O", "O", "O", "Ga", "Ga", "Ga", "Ga", "O", "O", "O", "O", "O", "O", "Ga", "Ga", "Ga", "Ga", "O", "O", "O", "O", "O", "O", "Ga", "Ga", "Ga", "Ga", "O", "O", "O", "O", "O", "O", "Ga", "Ga", "Ga", "Ga", "O", "O", "O", "O", "O", "O", "Ga", "Ga", "Ga", "Ga", "O", "O", "O", "O", "O", "O", "Ga", "Ga", "Ga", "Ga", "O", "O", "O", "O", "O", "O", "Ga", "Ga", "Ga", "O", "O", "O", "Ga", "O", "O", "O", "Mg", "Ga", "O", "O", "O", "O", "Ga", "Ga", "Y", "Mg", "Mg", "Y", "Ga", "Mg", "Y", "O", "O", "O", "Mg", "Mg", "Y", "Mg", "Mg", "Mg", "O", "Y", "Y", "Mg", "Mg", "Mg", "Y", "Y", "Mg", "Mg", "Mg"], "cartesian_positions_angstrom": [[3.058, 7.026, -15.684], [5.964, 6.63, -15.942], [6.474, 9.541, -14.691], [3.944, 10.965, -15.608], [5.008, -0.022, -13.805], [1.456, 4.21, -13.579], [5.555, 9.292, -12.803], [4.066, 10.548, -12.796], [5.517, 7.367, -12.31], [6.584, 5.614, -12.14], [4.362, 2.228, -12.323], [2.476, 2.772, -12.45], [4.043, 6.403, -11.54], [4.985, 4.831, -10.93], [6.702, 10.318, -10.977], [3.983, 0.731, -10.871], [4.465, 11.236, -10.96], [1.706, 1.535, -10.855], [2.14, 6.352, -10.634], [6.583, 8.026, -10.686], [5.911, 5.806, -9.298], [5.679, 9.787, -9.011], [6.069, 1.914, -9.206], [4.399, 1.219, -9.111], [4.103, 10.719, -9.142], [2.425, 10.097, -9.287], [2.829, 2.23, -9.033], [5.783, 7.809, -8.96], [3.035, 4.187, -8.887], [2.881, 6.819, -7.754], [4.473, 7.798, -7.626], [4.324, 11.855, -7.694], [4.251, 0.106, -7.655], [5.837, 4.911, -7.643], [7.137, 8.016, -7.612], [1.582, 3.892, -7.542], [4.282, 3.951, -7.503], [1.367, 1.902, -7.576], [7.234, 10.053, -7.6], [4.315, 10.86, -6.102], [4.339, 1.078, -6.072], [2.976, 4.078, -6.001], [5.705, 7.828, -6.036], [2.692, 10.001, -6.14], [5.96, 1.928, -6.092], [5.889, 9.843, -6.113], [2.752, 2.06, -6.089], [2.86, 5.992, -6.08], [5.872, 5.913, -6.097], [5.802, 4.873, -4.557], [2.89, 7.029, -4.557], [7.328, 10.013, -4.557], [1.364, 1.888, -4.557], [4.192, 3.996, -4.557], [4.5, 7.906, -4.557], [1.58, 3.888, -4.557], [7.111, 8.013, -4.557], [4.309, 0.045, -4.557], [4.382, 11.857, -4.557], [4.339, 10.824, -3.038], [4.352, 1.078, -3.038], [2.982, 4.062, -3.038], [5.709, 7.839, -3.038], [2.729, 9.947, -3.038], [5.962, 1.955, -3.038], [5.926, 9.839, -3.038], [2.766, 2.062, -3.038], [2.847, 5.996, -3.038], [5.844, 5.906, -3.038], [5.802, 4.873, -1.519], [2.89, 7.029, -1.519], [7.328, 10.013, -1.519], [1.364, 1.888, -1.519], [4.192, 3.996, -1.519], [4.5, 7.906, -1.519], [1.58, 3.888, -1.519], [7.111, 8.013, -1.519], [4.309, 0.045, -1.519], [4.382, 11.857, -1.519], [4.339, 10.824, 0.0], [4.352, 1.078, 0.0], [2.982, 4.062, 0.0], [5.709, 7.839, 0.0], [2.729, 9.947, 0.0], [5.962, 1.955, 0.0], [5.926, 9.839, 0.0], [2.766, 2.062, 0.0], [2.847, 5.996, 0.0], [5.844, 5.906, 0.0], [5.802, 4.873, 1.519], [2.89, 7.029, 1.519], [7.328, 10.013, 1.519], [1.364, 1.888, 1.519], [4.192, 3.996, 1.519], [4.5, 7.906, 1.519], [1.58, 3.888, 1.519], [7.111, 8.013, 1.519], [4.309, 0.045, 1.519], [4.382, 11.857, 1.519], [4.339, 10.824, 3.038], [4.352, 1.078, 3.038], [2.982, 4.062, 3.038], [5.709, 7.839, 3.038], [2.729, 9.947, 3.038], [5.962, 1.955, 3.038], [5.926, 9.839, 3.038], [2.766, 2.062, 3.038], [2.847, 5.996, 3.038], [5.844, 5.906, 3.038], [5.802, 4.873, 4.557], [2.89, 7.029, 4.557], [7.328, 10.013, 4.557], [1.364, 1.888, 4.557], [4.192, 3.996, 4.557], [4.5, 7.906, 4.557], [1.58, 3.888, 4.557], [7.111, 8.013, 4.557], [4.309, 0.045, 4.557], [4.382, 11.857, 4.557], [4.353, 10.812, 6.062], [4.326, 1.031, 6.068], [3.002, 4.081, 6.121], [5.733, 7.845, 6.046], [2.721, 9.994, 6.081], [5.891, 2.006, 6.011], [5.952, 9.875, 6.098], [2.75, 2.054, 6.084], [2.878, 6.019, 6.186], [5.826, 5.892, 6.128], [1.323, 1.813, 7.39], [7.328, 10.216, 7.57], [5.742, 4.765, 7.552], [1.57, 3.845, 7.538], [4.502, 7.942, 7.557], [7.112, 8.068, 7.606], [2.884, 7.079, 7.731], [4.355, 11.861, 7.584], [4.335, 0.298, 7.75], [4.234, 3.746, 7.701], [4.482, 1.99, 8.777], [5.701, 8.134, 9.019], [0.633, 2.114, 9.142], [5.823, 10.071, 9.004], [5.969, 5.147, 9.411], [2.922, 6.453, 9.488], [1.603, 3.748, 9.597], [3.928, 10.805, 9.127], [4.085, 4.945, 10.564], [7.051, 6.487, 10.581], [1.107, 1.128, 10.806], [7.14, 10.796, 10.633], [3.967, 1.769, 11.461], [1.699, 3.539, 12.611], [4.238, 8.599, 11.628], [4.543, 6.408, 12.128], [5.748, 9.961, 12.317], [2.682, 10.012, 12.259], [5.901, 6.139, 13.567], [2.987, 6.28, 13.508], [4.533, 2.768, 14.095], [7.193, 8.983, 13.392], [5.636, 11.79, 13.32], [2.83, 11.721, 13.358], [6.138, 4.174, 13.92], [1.461, 4.179, 15.837], [4.309, 9.271, 15.39], [4.246, 5.898, 16.23], [4.445, 2.868, 17.143], [7.205, 11.164, 15.937], [1.366, 7.593, 16.724], [4.308, 12.698, 16.367], [2.806, 4.72, 18.993], [5.773, 5.264, 18.703], [4.136, 7.726, 18.576]]}, "structure_relaxed_in_r2scan": {"lattice_angstrom": [[5.808, 0.0, 0.0], [2.884, 11.902, 0.0], [-0.138, 3.315, 34.102]], "species": ["Mg", "Mg", "Y", "Ga", "Ga", "Y", "O", "Mg", "Mg", "O", "Mg", "O", "O", "Ga", "Y", "O", "O", "Y", "Y", "O", "O", "O", "O", "Ga", "Ga", "O", "O", "Ga", "Ga", "Ga", "O", "O", "O", "Ga", "O", "O", "O", "Ga", "Ga", "Ga", "Ga", "Ga", "Ga", "O", "O", "O", "O", "O", "O", "Ga", "Ga", "Ga", "Ga", "O", "O", "O", "O", "O", "O", "Ga", "Ga", "Ga", "Ga", "O", "O", "O", "O", "O", "O", "Ga", "Ga", "Ga", "Ga", "O", "O", "O", "O", "O", "O", "Ga", "Ga", "Ga", "Ga", "O", "O", "O", "O", "O", "O", "Ga", "Ga", "Ga", "Ga", "O", "O", "O", "O", "O", "O", "Ga", "Ga", "Ga", "Ga", "O", "O", "O", "O", "O", "O", "Ga", "Ga", "Ga", "Ga", "O", "O", "O", "O", "O", "O", "Ga", "Ga", "Ga", "Ga", "O", "O", "O", "O", "O", "O", "Ga", "Ga", "Ga", "O", "O", "O", "Ga", "O", "O", "O", "Mg", "Ga", "O", "O", "O", "O", "Ga", "Ga", "Y", "Mg", "Mg", "Y", "Ga", "Mg", "Y", "O", "O", "O", "Mg", "Mg", "Y", "Mg", "Mg", "Mg", "O", "Y", "Y", "Mg", "Mg", "Mg", "Y", "Y", "Mg", "Mg", "Mg"], "cartesian_positions_angstrom": [[2.974, 7.293, -15.405], [5.919, 6.755, -15.774], [6.388, 9.664, -14.602], [3.981, 11.2, -15.511], [5.062, 0.005, -13.823], [1.439, 4.195, -13.548], [5.534, 9.353, -12.694], [3.954, 10.489, -12.667], [5.627, 7.397, -12.292], [6.713, 5.661, -12.149], [4.467, 2.228, -12.29], [2.535, 2.476, -12.799], [4.166, 6.382, -11.542], [5.144, 4.816, -11.0], [6.669, 10.342, -10.936], [4.002, 0.78, -10.87], [4.476, 11.313, -10.899], [1.777, 1.596, -10.85], [2.271, 6.401, -10.627], [6.632, 8.045, -10.641], [5.917, 5.804, -9.302], [5.676, 9.808, -8.979], [6.095, 1.874, -9.185], [4.428, 1.189, -9.094], [4.106, 10.751, -9.109], [2.439, 10.106, -9.267], [2.824, 2.108, -8.941], [5.811, 7.801, -8.942], [2.971, 4.114, -8.989], [2.901, 6.807, -7.791], [4.506, 7.807, -7.592], [4.321, 11.844, -7.635], [4.277, 0.074, -7.628], [5.823, 4.901, -7.663], [7.12, 8.041, -7.55], [1.567, 3.88, -7.536], [4.239, 3.98, -7.553], [1.38, 1.884, -7.565], [7.248, 10.028, -7.588], [4.322, 10.834, -6.088], [4.34, 1.075, -6.079], [2.98, 4.093, -6.043], [5.71, 7.821, -6.058], [2.702, 9.985, -6.1], [5.958, 1.935, -6.075], [5.906, 9.857, -6.057], [2.759, 2.059, -6.047], [2.859, 5.999, -6.07], [5.861, 5.891, -6.096], [5.802, 4.873, -4.557], [2.89, 7.029, -4.557], [7.328, 10.013, -4.557], [1.364, 1.888, -4.557], [4.192, 3.996, -4.557], [4.5, 7.906, -4.557], [1.58, 3.888, -4.557], [7.111, 8.013, -4.557], [4.309, 0.045, -4.557], [4.382, 11.857, -4.557], [4.339, 10.824, -3.038], [4.352, 1.078, -3.038], [2.982, 4.062, -3.038], [5.709, 7.839, -3.038], [2.729, 9.947, -3.038], [5.962, 1.955, -3.038], [5.926, 9.839, -3.038], [2.766, 2.062, -3.038], [2.847, 5.996, -3.038], [5.844, 5.906, -3.038], [5.802, 4.873, -1.519], [2.89, 7.029, -1.519], [7.328, 10.013, -1.519], [1.364, 1.888, -1.519], [4.192, 3.996, -1.519], [4.5, 7.906, -1.519], [1.58, 3.888, -1.519], [7.111, 8.013, -1.519], [4.309, 0.045, -1.519], [4.382, 11.857, -1.519], [4.339, 10.824, 0.0], [4.352, 1.078, 0.0], [2.982, 4.062, 0.0], [5.709, 7.839, 0.0], [2.729, 9.947, 0.0], [5.962, 1.955, 0.0], [5.926, 9.839, 0.0], [2.766, 2.062, 0.0], [2.847, 5.996, 0.0], [5.844, 5.906, 0.0], [5.802, 4.873, 1.519], [2.89, 7.029, 1.519], [7.328, 10.013, 1.519], [1.364, 1.888, 1.519], [4.192, 3.996, 1.519], [4.5, 7.906, 1.519], [1.58, 3.888, 1.519], [7.111, 8.013, 1.519], [4.309, 0.045, 1.519], [4.382, 11.857, 1.519], [4.339, 10.824, 3.038], [4.352, 1.078, 3.038], [2.982, 4.062, 3.038], [5.709, 7.839, 3.038], [2.729, 9.947, 3.038], [5.962, 1.955, 3.038], [5.926, 9.839, 3.038], [2.766, 2.062, 3.038], [2.847, 5.996, 3.038], [5.844, 5.906, 3.038], [5.802, 4.873, 4.557], [2.89, 7.029, 4.557], [7.328, 10.013, 4.557], [1.364, 1.888, 4.557], [4.192, 3.996, 4.557], [4.5, 7.906, 4.557], [1.58, 3.888, 4.557], [7.111, 8.013, 4.557], [4.309, 0.045, 4.557], [4.382, 11.857, 4.557], [4.38, 10.848, 6.107], [4.297, 1.061, 6.059], [2.996, 4.082, 6.13], [5.734, 7.832, 6.06], [2.748, 10.013, 6.061], [5.888, 1.978, 5.985], [5.972, 9.897, 6.118], [2.706, 2.04, 6.05], [2.889, 6.024, 6.165], [5.812, 5.884, 6.105], [1.278, 1.851, 7.405], [7.418, 10.211, 7.584], [5.748, 4.779, 7.561], [1.567, 3.852, 7.5], [4.506, 7.944, 7.552], [7.089, 7.989, 7.52], [2.89, 7.072, 7.728], [4.318, 11.88, 7.638], [4.258, 0.358, 7.722], [4.24, 3.756, 7.606], [4.368, 2.05, 8.771], [5.735, 8.115, 8.995], [0.543, 2.206, 9.129], [4.902, 9.847, 9.671], [5.935, 5.182, 9.385], [2.958, 6.568, 9.519], [1.645, 3.751, 9.624], [3.527, 11.126, 9.231], [4.076, 5.003, 10.621], [7.051, 6.459, 10.575], [0.633, 1.309, 10.917], [6.733, 10.795, 10.619], [3.634, 1.824, 11.386], [1.751, 3.679, 12.668], [4.117, 8.68, 11.484], [4.519, 6.535, 12.139], [5.544, 9.965, 12.466], [2.439, 9.979, 12.051], [5.848, 6.174, 13.585], [2.95, 6.378, 13.502], [4.566, 2.738, 14.036], [7.088, 8.993, 13.409], [5.484, 11.867, 13.405], [2.69, 11.53, 13.36], [6.101, 4.206, 13.94], [1.43, 4.146, 15.866], [4.273, 9.282, 15.404], [4.181, 5.901, 16.165], [4.403, 2.885, 17.168], [7.131, 11.116, 15.968], [1.329, 7.59, 16.633], [4.187, 12.69, 16.352], [2.657, 4.688, 19.466], [5.682, 5.251, 18.607], [4.076, 7.713, 18.506]]}}], "notes_on_the_results": {"notes": ["in cell 1 one or more of the contact's atoms have at least four O neighbours, as in their oxide, which the mixed layer's thickness can miss; the barrier is that of this reacted interface", "at electron barriers under 0.31 eV the Fermi level is inside r²SCAN's own conduction band, whose electrons may hold the barrier up", "in its cell the two crystals have mixed, so the interface isn't abrupt: the barrier there is that of the mixed layer found, and not of the contact's own crystal and face, and the interface energy includes the heat of that reaction, as far as this thin cell and short search let it go", "the search could add or remove atoms at the chemical potentials given, as if from a reservoir, and the interface energy includes what that gained; had the two crystals been their only source, with pure elements left over, the same cells would give −2.41 J/m², or less if those elements reacted in turn", "in cell 1 the thin contact has sheared, changed its structure or lost its order, as most atoms in its middle have left its crystal's sites, and the interface energy includes what that gained", "the valence edge is the highest level on the k-mesh, without spin–orbit coupling, so the gap and the hole barrier may be a little over this method's converged values"]}, "run_times": ["structure search with the learned potential PET-MAD (174 atoms): 1,066 s on 16 vCPUs (AMD EPYC).", "r²SCAN relaxation (174 atoms): 511 s on 16 vCPUs (Intel Xeon).", "r²SCAN single point (174 atoms): 742 s on 16 vCPUs (Intel Xeon)."]}